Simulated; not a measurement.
{"formula": "Pd3Pt3Ga2", "space_group": "Pmmm", "property": "plasma frequency and Fermi velocity", "method": {"name": "r²SCAN", "program": "The DFT code and BoltzTraP2 26.3.1", "known_error": "In our tests on 28 metals, its plasma frequencies missed the measured ones by 13% in the median and were mostly too high, most of all in the magnets Fe and FeSn, at 1.7 and 2.6 times the measured."}, "notes": ["BoltzTraP2 interpolated the bands from 729 irreducible k-points. The sums over the Fermi surface are at 300 K, without spin–orbit coupling. The plasma frequency is Drude's, unscreened. All electrons are taken to have one mean free path λ, which isn't calculated. Correlations that make electrons heavier are left out."], "values": {"plasma_frequency_eV": 4.43, "rms_fermi_velocity_1e5_m_per_s": 3.51, "resistivity_times_mean_free_path_1e-16_ohm_m2": 9.65, "lowest_plasma_frequency_eV": 4.31, "highest_plasma_frequency_eV": 4.5, "resistivity_times_mean_free_path_along_best_axis_1e-16_ohm_m2": 9.36, "resistivity_times_mean_free_path_along_worst_axis_1e-16_ohm_m2": 10.1}, "structure": {"cell": {"a": 3.868, "b": 3.901, "c": 7.839}, "sites": [["Pd", "1a", 0, 0, 0], ["Pd", "1c", 0, 0, 0.5], ["Pd", "1f", 0.5, 0.5, 0], ["Pt", "1h", 0.5, 0.5, 0.5], ["Pt", "2s", 0.5, 0, 0.2499], ["Ga", "2r", 0, 0.5, 0.2482]], "relaxed_in": "r²SCAN", "starting_structure": "a calculated one from the Alexandria database"}, "ground_state": {"method": "r²SCAN", "program": "dft", "energy_above_hull_meV_per_atom": 41, "magnetic_order": "none"}, "notes_on_the_results": {"notes": ["The plasma frequency is 4.50 eV along b, 4.46 along a and 4.31 along c, with a root mean square of 4.43. On their own k-mesh, these sums have 0.90 states per eV and atom at the Fermi level.", "The resistivity times λ is 9.36 × 10⁻¹⁶ Ω m² along a, 9.54 along b and 10.1 along c, with a harmonic mean of 9.65."]}, "run_times": {"this_property": ["r²SCAN single point with band energies (8 atoms, 392 k-points, bands at 117 k-points): 22 s on 4 vCPUs (AMD EPYC).", "r²SCAN single point with band energies, 4 runs (8 atoms, 392 k-points): from 10 s (bands at 300 k-points) to 14 s (bands at 729 k-points) on 16 vCPUs (AMD EPYC), summing to 48 s.", "BoltzTraP2, band interpolation and Boltzmann transport, 3 runs (8 atoms, 8 bands): from 4 s (117 irreducible k-points) to 7 s (729 irreducible k-points) on 4 vCPUs (AMD EPYC), summing to 16 s.", "Together these used 15 vCPU-minutes."]}}